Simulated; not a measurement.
{"formula": "Y3Mg3RhCu2", "space_group": "P-62m", "property": "Bader charges", "method": {"name": "r²SCAN, with Bader's analysis of the density", "program": "our DFT code", "known_error": "In our tests on over 100 crystals, our DFT code's and VASP's mean charges of an element differed by 0.01 e in the median, and by about 0.3 e at most, in perchlorates, where our DFT code's match a calculation with all the electrons."}, "notes": ["A Bader charge is not an oxidation state: in a salt it's usually smaller, and in an alloy it also counts how the atoms share the space.", "Our own script averages the atoms' charges, and gives any maximum of the density on a bond between two like atoms of a non-metal or metalloid to those atoms.", "Electrons between the atoms, as in an electride, count as an atom's unless the density has a maximum there."], "values": {"mean_charges_e": {"Y": 1.51, "Mg": 1.31, "Rh": -3.7, "Cu": -2.39}, "mean_basin_volumes_Å3": {"Y": 18.0, "Mg": 8.2, "Rh": 44.0, "Cu": 34.2}}, "structure": {"cell": {"a": 7.292, "c": 4.151}, "sites": [["Y", "3f", 0.4077, 0, 0], ["Mg", "3g", 0.7595, 0, 0.5], ["Rh", "1a", 0, 0, 0], ["Cu", "2d", "1/3", "2/3", 0.5]], "relaxed_in": "r²SCAN", "starting_structure": "a calculated one from the Open Quantum Materials Database"}, "ground_state": {"method": "r²SCAN", "program": "our DFT code", "energy_above_hull_meV_per_atom": 32, "magnetic_order": "none"}, "run_times": {"this_property": ["Our DFT code, r²SCAN single point with Bader charges (9 atoms, 588 k-points): 36 s on 4 vCPUs (AMD EPYC)."]}}